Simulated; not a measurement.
{"formula": "C22H18CuEr2N2O18", "space_group": "P-1", "property": "orbital make-up of the electronic states", "method": {"name": "r²SCAN+rVV10, with Löwdin's projections of the states", "program": "our DFT code", "known_error": "In our tests on 61 crystals, our DFT code and VASP agreed within 0.05 eV on a centre and 1 point on a share nine times in ten, but another choice of orbitals often changes a share by 10 to 60% of itself, and typically moves a centre by 0.1 eV, or by 0.3 for an early metal's d and 0.7 for a metal's p."}, "notes": ["Our DFT code projects the states on free atoms' orbitals, made orthogonal by Löwdin's method, and our own script averages over energy, so counts and shares are approximate.", "A shell's centre is the mean energy of the middle 80% of its filled states, over all its element's atoms, and its marks are the means around their 10% and 90% points. Its count includes its share of the bonds, so a formally empty shell has one too.", "What a shell has below the lowest energy that is counted, as in the 2s bands of N, O and F, is left out, so its count can be short.", "Energies are from the valence-band top, and states are counted down to −12 eV. A shell may have gaps between its marks, so its centre is a mean and needn't be a level. Weight in a distant band can pull a mark far out, and the centre too.", "The shares of the highest filled and the lowest empty state are means over any states that are degenerate with them. Those within 0.3 eV can differ, since a flatter band nearby can outweigh that state.", "The rest of the states lies in shells that aren't named, such as most elements' outer s, or in no orbital, as between the atoms. Most metals' empty p shells aren't projected on, so their neighbours' counts and shares take in part of that weight.", "The d shell of Er is wide enough to take in part of the neighbours' states, so its weight in the filled states can be too high.", "The remaining notes are on the crystal's structure and ground state.", "Er is calculated as trivalent, with its 4f electrons held in the core, so their moment and levels are left out. Its PAW file is pslibrary's, regenerated with an added f projector that was set by agreement with VASP.", "r²SCAN binds monovalent Cu in oxides too weakly against divalent Cu and the metal, by about 0.1 eV for each Cu atom in our test against measurement. So it makes Cu₂O unstable against CuO and Cu, though the real one is stable.", "Without a U, the gap in r²SCAN+rVV10 of a compound with moments on an open d shell can be several times too narrow.", "r²SCAN+rVV10 can choose the wrong magnetic order, or give one to a crystal that really has none."], "caution": "The crystal's structure or ground state is in some doubt; see the notes after the results.", "values": {"filled_shells": {"N 2p": {"electrons_per_atom": 3.4, "centre_eV": -5.16, "lower_mark_eV": -9.0, "upper_mark_eV": -2.0}, "H 1s": {"electrons_per_atom": 0.6, "centre_eV": -5.81, "lower_mark_eV": -9.1, "upper_mark_eV": -3.2}, "Er 5d": {"electrons_per_atom": 1.1, "centre_eV": -4.69, "lower_mark_eV": -8.1, "upper_mark_eV": -1.7}, "Cu 3d": {"electrons_per_atom": 9.2, "centre_eV": -2.12, "lower_mark_eV": -4.5, "upper_mark_eV": -0.6}, "C 2p": {"electrons_per_atom": 2.3, "centre_eV": -5.51, "lower_mark_eV": -9.1, "upper_mark_eV": -2.0}, "O 2p": {"electrons_per_atom": 4.7, "centre_eV": -3.85, "lower_mark_eV": -7.8, "upper_mark_eV": -1.4}}, "shares_within_0.3_eV_of_the_valence_band_top_percent": {"Cu 3d": 34, "O 2p": 33, "N 2p": 18, "C 2p": 5, "H 1s": 1, "the rest": 9}, "shares_within_0.3_eV_of_the_conduction_band_bottom_percent": {"Cu 3d": 60, "O 2p": 17, "N 2p": 11, "C 2p": 3, "H 1s": 1, "the rest": 8}, "shares_of_the_highest_filled_state_percent": {"Cu 3d": 33, "O 2p": 32, "N 2p": 20, "C 2p": 5, "H 1s": 1, "the rest": 9}, "shares_of_the_lowest_empty_state_percent": {"Cu 3d": 60, "O 2p": 17, "N 2p": 11, "C 2p": 3, "H 1s": 1, "the rest": 9}, "other_spins_edge_below_the_valence_band_top_eV": 0.31, "other_spins_edge_above_the_conduction_band_bottom_eV": 0.54, "top_and_bottom_have_opposite_spins": true}, "structure": {"cell": {"a": 6.474, "b": 8.035, "c": 12.652, "alpha": 101.35, "beta": 88.28, "gamma": 103.94}, "sites": [["N", "2i", 0.2045, 0.8924, 0.0528], ["H", "2i", -0.0016, 0.9393, 0.3867], ["H", "2i", 0.0637, 0.6379, 0.9859], ["H", "2i", 0.0826, 0.2117, 0.3072], ["H", "2i", 0.1313, 0.8425, 0.2788], ["H", "2i", 0.1295, 0.3047, 0.4306], ["H", "2i", 0.2137, 0.8622, 0.5211], ["H", "2i", 0.3839, 0.9657, 0.4301], ["H", "2i", 0.339, 0.5206, 0.0659], ["H", "2i", 0.3583, 0.2669, 0.829], ["Er", "2i", 0.454, 0.5858, 0.6489], ["Cu", "1a", 0, 0, 0], ["C", "2i", 0.0769, 0.8322, 0.3601], ["C", "2i", 0.09, 0.3357, 0.6467], ["C", "2i", 0.1955, 0.7219, 0.036], ["C", "2i", 0.2598, 0.8485, 0.4368], ["C", "2i", 0.2921, 0.9215, 0.7733], ["C", "2i", 0.3488, 0.1947, 0.1169], ["C", "2i", 0.3497, 0.6597, 0.0788], ["C", "2i", 0.3574, 0.6941, 0.4089], ["C", "2i", 0.3619, 0.0095, 0.1132], ["C", "2i", 0.4761, 0.0428, 0.8416], ["C", "2i", 0.4831, 0.2215, 0.8615], ["O", "2i", 0.1089, 0.9294, 0.8019], ["O", "2i", 0.1212, 0.4142, 0.5673], ["O", "2i", 0.2069, 0.3958, 0.7303], ["O", "2i", 0.2067, 0.2157, 0.0576], ["O", "2i", 0.1944, 0.2578, 0.3635], ["O", "2i", 0.3356, 0.827, 0.6865], ["O", "2i", 0.3406, 0.6051, 0.3156], ["O", "2i", 0.4645, 0.6544, 0.4806], ["O", "2i", 0.4776, 0.3187, 0.1734]], "relaxed_in": "r²SCAN+rVV10", "starting_structure": "a measured one from the Crystallography Open Database"}, "ground_state": {"method": "r²SCAN+rVV10", "program": "our DFT code", "energy_above_hull_meV_per_atom": 156, "magnetic_order_without_4f_moments": "ferromagnetic", "kind_of_order_is_decided_in_this_method": false}, "notes_on_the_results": {"notes": ["The remaining notes are on the crystal's structure and ground state.", "The crystal's relaxation moved far from the starting structure.", "The magnetic order is undecided, since the lowest states are too close to rank with confidence."]}, "run_times": {"this_property": ["Our DFT code, r²SCAN+rVV10 single point with density of states (63 atoms, 48 k-points, 360-point k-mesh for the density of states, spin-polarised): 8.3 min on 16 vCPUs (AMD EPYC)."]}}